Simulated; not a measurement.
{"series": "Scattering at the faces of Mo (bcc), with one adsorbed C in the cell", "what_changes": "the face", "about": "These values are gathered from the members' own records, and the series may have further members that aren't given here. A pair of members is compared in the methods that have both. The methods disagree on it if two put it in opposite orders, each by more than any stated margin, and it's otherwise too close to tell if one is within that margin. Signs are counted likewise. A percentage is null where the mean size is within the margin. Agreement between methods doesn't show that they're right.", "quantities": [{"quantity": "the defect's cross-section, in Å²", "methods_and_checks": ["Plane-wave PAW DFT in the DFT code gave the probabilities with which the face reflects each Bloch state at the Fermi level of a half-infinite crystal into each other one. Boltzmann's equation then gave what that costs a current along the face, with the crystal's own band velocities and one mean free path for all states. Nothing is fitted. Structures were relaxed in r²SCAN (with rVV10 under a sheet), in cells about 1 nm wide, but for steps and ordered layers. A learned potential first relaxed any defects and roughness, and annealed or melted any cover that was laid at random, which may have ordered. All methods share those structures. Faces and their endings were chosen by their geometry, and not by their energies. drift_lost is 0 for a face that keeps every electron's velocity along it, and 1 for a diffuse one, and it passes 1 where electrons are turned back. One minus it is the specularity that gives a thick film the same resistivity under Fuchs' boundary condition on this crystal's own Fermi surface. That isn't the one that the free-electron formula would fit, nor the share that keeps its wavevector. The added resistivity times the thickness is for one such face on a film that is much thicker than the mean free path, and doesn't depend on that path. Both are means over the current's directions in the face, unless one is named. A point defect's cross-section is the rise in drift_lost over the flat bare face's, times the area for each defect. The atoms are frozen. Left out are roughness on scales beyond the cell, any conduction by surface states or by a covering layer itself, collisions while an electron lingers at the face, and a thin film's own quantised bands. This method missed its lab check. The main method differed from 14 measured rises in resistivity of thin single-crystal films, of 6 elemental metals, by a factor of 1.8 on average (all too low), with a guessed roughness or cover and the other face diffuse. In the one magnet it was over fourfold too low. It differed from 12 measured effects of covering or roughening a face by a factor of 2.0 on average, and on differences between one metal's covers did hardly better than predicting none. Nearly all of those measurements are from one laboratory. No compound has a firm check. Earlier calculations of scattering at faces missed too. For adsorbates in eight small cells, a cutoff of 570 eV, a thicker slab and a denser self-consistent mesh each moved drift_lost by at most 1.5%, four times the summed k-points by at most 3% (but one bare face's by 7%), and a deeper and finer relaxation by at most 6%. Cells 1.5 times as wide moved it by at most 3% for four rough faces and by +13% for an oxidised one, and raised four lone adsorbates' cross-sections by 0 to 23%. A smearing of 0.2 eV can itself change a face's reflections. Quantum wave packets, in tight-binding models fitted to DFT, were run on wide unrelaxed films 4 to 10 nm thick, with a lifetime of 15 fs. Their rise over the bulk's resistivity was the following multiple of this model's for the same finite film: 1.07 to 1.4 for rough Cu(111) and Cu(100), 1.4 to 1.6 for rough Rh(111), 1.6 to 2.4 for rough Mo(100), 0.8 to 0.9 for flat Cu(111), 1.2 to 1.3 for flat Rh(111), and 1.6 to 1.9 for flat Mo(100). On flat Cu(100) they gave a rise of 2 to 4%, where this model gives under 0.5%."], "members": [{"member": "Mo(110)", "note": "It has one in each 112 Å².", "r²SCAN": 31.7, "PBEsol": 31.4, "LAK": 32.7}, {"member": "Mo(100)", "note": "It has one in each 159 Å². In this cell the flat bare face is reconstructed, with its outermost atoms 0.25 Å rms off the crystal's period. It may differ in another cell or when warm.", "r²SCAN": 15.4, "PBEsol": 15.0, "LAK": 16.7}, {"member": "Mo(211)", "note": "It has one in each 146 Å².", "r²SCAN": 31.4, "PBEsol": 27.9, "LAK": 34.7}, {"member": "Mo(111)", "note": "It has one in each 155 Å².", "r²SCAN": -9.4, "PBEsol": -8.9, "LAK": -8.4}], "agreement": {"margin": 1.5, "all methods": {"on_each_member's_sign": {"agree": 4, "disagree": 0}, "on_each_pair's_order": {"agree": 5, "disagree": 1}}, "PBEsol against r²SCAN": {"on_each_member's_sign": {"agree": 4, "disagree": 0}, "on_each_pair's_order": {"agree": 5, "disagree": 0, "too_close_to_tell": 1}, "mean_difference": -0.925, "mean_absolute_difference_as_percent_of_the_mean_size": 5.3, "mean_absolute_difference_in_changes_between_members_as_percent_of_their_mean_size": 8.7}, "LAK against r²SCAN": {"on_each_member's_sign": {"agree": 4, "disagree": 0}, "on_each_pair's_order": {"agree": 5, "disagree": 0, "too_close_to_tell": 1}, "mean_difference": 1.65, "mean_absolute_difference_as_percent_of_the_mean_size": 7.5, "mean_absolute_difference_in_changes_between_members_as_percent_of_their_mean_size": 5.2}}}, {"quantity": "the rise in resistivity times thickness for one defect on each nm², in µΩ cm nm", "methods_and_checks": ["Plane-wave PAW DFT in the DFT code gave the probabilities with which the face reflects each Bloch state at the Fermi level of a half-infinite crystal into each other one. Boltzmann's equation then gave what that costs a current along the face, with the crystal's own band velocities and one mean free path for all states. Nothing is fitted. Structures were relaxed in r²SCAN (with rVV10 under a sheet), in cells about 1 nm wide, but for steps and ordered layers. A learned potential first relaxed any defects and roughness, and annealed or melted any cover that was laid at random, which may have ordered. All methods share those structures. Faces and their endings were chosen by their geometry, and not by their energies. drift_lost is 0 for a face that keeps every electron's velocity along it, and 1 for a diffuse one, and it passes 1 where electrons are turned back. One minus it is the specularity that gives a thick film the same resistivity under Fuchs' boundary condition on this crystal's own Fermi surface. That isn't the one that the free-electron formula would fit, nor the share that keeps its wavevector. The added resistivity times the thickness is for one such face on a film that is much thicker than the mean free path, and doesn't depend on that path. Both are means over the current's directions in the face, unless one is named. A point defect's cross-section is the rise in drift_lost over the flat bare face's, times the area for each defect. The atoms are frozen. Left out are roughness on scales beyond the cell, any conduction by surface states or by a covering layer itself, collisions while an electron lingers at the face, and a thin film's own quantised bands. This method missed its lab check. The main method differed from 14 measured rises in resistivity of thin single-crystal films, of 6 elemental metals, by a factor of 1.8 on average (all too low), with a guessed roughness or cover and the other face diffuse. In the one magnet it was over fourfold too low. It differed from 12 measured effects of covering or roughening a face by a factor of 2.0 on average, and on differences between one metal's covers did hardly better than predicting none. Nearly all of those measurements are from one laboratory. No compound has a firm check. Earlier calculations of scattering at faces missed too. For adsorbates in eight small cells, a cutoff of 570 eV, a thicker slab and a denser self-consistent mesh each moved drift_lost by at most 1.5%, four times the summed k-points by at most 3% (but one bare face's by 7%), and a deeper and finer relaxation by at most 6%. Cells 1.5 times as wide moved it by at most 3% for four rough faces and by +13% for an oxidised one, and raised four lone adsorbates' cross-sections by 0 to 23%. A smearing of 0.2 eV can itself change a face's reflections. Quantum wave packets, in tight-binding models fitted to DFT, were run on wide unrelaxed films 4 to 10 nm thick, with a lifetime of 15 fs. Their rise over the bulk's resistivity was the following multiple of this model's for the same finite film: 1.07 to 1.4 for rough Cu(111) and Cu(100), 1.4 to 1.6 for rough Rh(111), 1.6 to 2.4 for rough Mo(100), 0.8 to 0.9 for flat Cu(111), 1.2 to 1.3 for flat Rh(111), and 1.6 to 1.9 for flat Mo(100). On flat Cu(100) they gave a rise of 2 to 4%, where this model gives under 0.5%."], "members": [{"member": "Mo(110)", "note": "It has one in each 112 Å².", "r²SCAN": 3.34, "PBEsol": 3.22, "LAK": 3.56}, {"member": "Mo(100)", "note": "It has one in each 159 Å². In this cell the flat bare face is reconstructed, with its outermost atoms 0.25 Å rms off the crystal's period. It may differ in another cell or when warm.", "r²SCAN": 1.97, "PBEsol": 1.84, "LAK": 2.24}, {"member": "Mo(211)", "note": "It has one in each 146 Å².", "r²SCAN": 3.61, "PBEsol": 3.11, "LAK": 4.12}, {"member": "Mo(111)", "note": "It has one in each 155 Å².", "r²SCAN": -1.08, "PBEsol": -1.0, "LAK": -1.0}], "agreement": {"margin": 0.2, "all methods": {"on_each_member's_sign": {"agree": 4, "disagree": 0}, "on_each_pair's_order": {"agree": 5, "disagree": 0, "too_close_to_tell": 1}}, "PBEsol against r²SCAN": {"on_each_member's_sign": {"agree": 4, "disagree": 0}, "on_each_pair's_order": {"agree": 5, "disagree": 0, "too_close_to_tell": 1}, "mean_difference": -0.167, "mean_absolute_difference_as_percent_of_the_mean_size": 8.3, "mean_absolute_difference_in_changes_between_members_as_percent_of_their_mean_size": 11.3}, "LAK against r²SCAN": {"on_each_member's_sign": {"agree": 4, "disagree": 0}, "on_each_pair's_order": {"agree": 6, "disagree": 0}, "mean_difference": 0.27, "mean_absolute_difference_as_percent_of_the_mean_size": 10.8, "mean_absolute_difference_in_changes_between_members_as_percent_of_their_mean_size": 8.7}}}]}